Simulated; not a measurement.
{"formula": "NdCuS2", "space_group": "P2_1/c", "property": "self-trapping of a carrier as a small polaron", "of": {"carrier": "hole"}, "method": {"name": "r²SCAN supercell at one k-point, searched from several distortions in PBEsol, with the carrier's self-interaction avoided by taking its energy from an orbital of the distorted, neutral cell and its forces from a run with a twentieth of it", "program": "VASP 6.6.1, with our DFT code for the permittivities", "known_error": "In 34 cases in oxides and halides, of which only three were free holes, it agreed with measurement on whether a carrier traps itself."}, "notes": ["The remaining notes are on the crystal's structure and ground state.", "Nd is calculated as trivalent, with its 4f electrons held in the core, so their moment and levels are left out. Its PAW file is pslibrary's, regenerated with an added f projector that was set by agreement with VASP.", "r²SCAN puts Cu's and Ag's filled d levels too high, so such a compound's gap is typically 0.6 to 1.1 eV too narrow, and can close."], "caution": "The crystal's structure or ground state is in some doubt; see the notes after the results.", "structure": {"cell": {"a": 6.522, "b": 7.19, "c": 6.863, "beta": 97.74}, "sites": [["Nd", "4e", 0.191, 0.0514, 0.3013], ["Cu", "4e", 0.4232, 0.6594, 0.4465], ["S", "4e", 0.0861, 0.7256, 0.4983], ["S", "4e", 0.4128, 0.1154, 0.7239]], "relaxed_in": "r²SCAN", "starting_structure": "a measured one from the Crystallography Open Database"}, "values": {"trapping_energy_eV": 0.0}, "ground_state": {"method": "r²SCAN", "program": "our DFT code", "energy_above_hull_meV_per_atom": 0, "magnetic_order_without_4f_moments": "none"}, "notes_on_the_results": {"notes": ["The supercell has 48 atoms, and its images lie 9.7 Å apart. In that cell, at one mean-value k-point, away from Γ, VASP relaxed six starting distortions with PBEsol, in which none bound the hole, and then the likeliest of them with r²SCAN. In r²SCAN, at that k-point, the undistorted cell's highest filled orbital is 60% on Cu and 37% on S, counting only what lies within spheres about the atoms.", "No self-trapped hole was found. From the likeliest starting structure it spread too far to count as localised in both functionals, even when the forces that it exerts on the atoms were artificially increased. So the trapping energy is given as 0. A large polaron, wider than the cell, isn't ruled out.", "A starting distortion around a single atom was calculated for Cu and S, and for no other element. The 4f shell of Nd is frozen, so the hole can't go into it here. If it does in the real crystal, it is trapped more deeply.", "The remaining notes are on the crystal's structure and ground state.", "Learned potentials relaxed some other structures of this formula and put them higher, and DFT didn't calculate them, so one may still be lower."]}, "run_times": {"this_property": ["Our DFT code, r²SCAN single point (16 atoms, 36 k-points): 8 s on 4 vCPUs (AMD EPYC 9R45).", "Our DFT code, r²SCAN DFPT Γ-point phonons, permittivity and Born charges with their ground state (16 atoms, 90 k-points, 384-point k-mesh for the field's response in a reduced basis): 13 min on 16 vCPUs (AMD EPYC).", "pydefect, finite-size charge corrections: 2 s on 4 vCPUs (Intel Xeon)."]}}